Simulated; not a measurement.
{"formula": "Cu3NbS4", "space_group": "P-43m", "property": "surface energy and band edges", "of": {"face": "(1 0 0)", "termination": "half a plane of Cu, with 2 S at 1.41 Å beneath it as cut"}, "method": {"name": "r²SCAN on a slab, with HSE06 for the band edges that are marked so", "program": "dft", "known_error": "In our tests on ten faces, ionisation energies were on average 0.4 eV off in HSE06 and 0.8 in r²SCAN, and up to 1.1 and 1.7 too low (MgO), and seven faces' affinities 0.3 and 0.4 eV off on average, and up to 0.9 and 1.2; the surface energy is untested."}, "notes": ["The band edges are the crystal's own, and leave out the face's states in the gap.", "The cut leaves half of one plane on each side, and a face that ends in a whole plane can have very different values.", "The cut breaks 6.6 Cu–S (2.35 Å) and 3.3 Cu–Nb (2.74 Å) bonds per nm², for the two new faces together.", "The Cu–Nb pairs were taken for bonds by their distances alone. Here those atoms are at most weakly bonded to each other, so those pairs are better read as contacts.", "The slab is bare and stoichiometric. A learned potential (PET-OMat) chose its cut and starting positions, from which r²SCAN relaxed it, with its middle held. A reconstruction may have been missed.", "The remaining notes are on the crystal's structure and ground state.", "r²SCAN puts Cu's and Ag's filled d levels too high, so such a compound's gap is typically 0.6 to 1.1 eV too narrow, and can close."], "values": {"surface_energy_J_per_m2": 0.5, "ionisation_energy_eV": 4.79, "electron_affinity_eV": 2.96, "ionisation_energy_hse06_eV": 5.29, "electron_affinity_hse06_eV": 2.66, "gap_at_face_eV": 1.58, "empty_surface_states_below_conduction_bottom_eV": 0.24, "tensile_surface_stress_averaged_over_directions_N_per_m": -0.1, "outer_atoms_move_out_from_slab_middle_A": {"Cu": -0.28}}, "structure": {"cell": {"a": 5.485}, "sites": [["Cu", "3c", 0, 0.5, 0.5], ["Nb", "1b", 0.5, 0.5, 0.5], ["S", "4e", 0.2568, 0.2568, 0.2568]], "relaxed_in": "r²SCAN", "starting_structure": "a measured one from the Crystallography Open Database", "slab": {"atoms": 64, "thickness_A": 21.9, "surface_cell": {"a": 7.76, "b": 7.76, "gamma": 90.0}}}, "ground_state": {"method": "r²SCAN", "program": "dft", "energy_above_hull_meV_per_atom": 0, "magnetic_order": "none"}, "run_times": {"this_property": ["The learned potential PET-OMat, first guess at the structure, which DFT may not use (8 atoms): 7 s on 4 vCPUs (AMD EPYC).", "The learned potential PET-OMat, screening and relaxations of candidate slabs, 4 runs (at most 128 atoms): from 42 s (1 face) to 3.9 min (8 faces) on 16 vCPUs (AMD EPYC), summing to 6.7 min.", "r²SCAN relaxation in a fixed cell, 4 runs (9 k-points, cell with vacuum): from 21 s (24 atoms, 4 steps) to 33 s (48 atoms, 5 steps) on 16 vCPUs (AMD EPYC), summing to 1.9 min.", "r²SCAN single point, 11 runs: from 8 s (8 atoms, 72 k-points) to 2.5 min (8 atoms, 1,218 k-points) on 4 vCPUs (AMD EPYC), summing to 7.5 min.", "r²SCAN single point, 6 runs (cell with vacuum): from 22 s (64 atoms, 9 k-points) to 2.8 min (64 atoms, 42 k-points) on 16 vCPUs (AMD EPYC), summing to 5.8 min.", "r²SCAN single point with band energies, 2 runs (cell with vacuum): 55 s (64 atoms, 9 k-points, bands at 10 k-points) and 68 s (40 atoms, 12 k-points, bands at 29 k-points) on 16 vCPUs (AMD EPYC).", "r²SCAN single point with band energies (8 atoms, 54 k-points, bands at 1 k-point): 7 s on 4 vCPUs (AMD EPYC).", "HSE06 single point with band energies (8 atoms, 54 k-points, bands at 5 k-points): 16 s on 16 vCPUs (AMD EPYC).", "HSE06 single point, 2 runs (cell with vacuum): 5.4 min (24 atoms, 6 k-points) and 22 min (48 atoms, 4 k-points) on 16 vCPUs (AMD EPYC).", "Together these used 12 vCPU-hours.", "These runs were for 5 cuts of its faces together."]}}